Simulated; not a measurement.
{"formula": "CaV4O8", "space_group": "Cm", "property": "magnetic ground state among collinear orders", "method": {"name": "r²SCAN", "program": "dft", "known_error": "On oxides and halides that come out as metals without a U in our tests, it told rightly whether a magnet has a net moment or is an antiferromagnet in 25 of 44, and gave moments to 32 of 38 that have no magnetic order. Its competing phases and elements may have used any of our builds. Put on one zero, their energies agreed within 0.13 meV per atom in nine of ten, but about one magnetic run in fifty ended in another state."}, "notes": ["The moments are spins alone, and a site's is that within a sphere whose radius is about 0.4 of its atom's shortest bond.", "A label such as V1 counts that element's sites, in the structure's order.", "The polarisation is averaged over about 0.1 eV.", "Without a U, r²SCAN can turn an insulating oxide or halide with moments into a metal.", "r²SCAN can give a metal moments that are too large, or that the real one lacks, and can choose the wrong order."], "caution": "Some of these results are doubtful; see the notes after them.", "structure": {"cell": {"a": 12.927, "b": 3.037, "c": 9.463, "beta": 131.8}, "sites": [["Ca", "2a", 0, 0, 0], ["V", "2a", 0.105, 0, 0.7518], ["V", "2a", 0.2918, 0, 0.4044], ["V", "2a", 0.604, 0, 0.4292], ["V", "2a", 0.7874, 0, 0.0745], ["O", "2a", 0.2399, 0, 0.5442], ["O", "2a", 0.3128, 0, 0.9546], ["O", "2a", 0.2695, 0, 0.1913], ["O", "2a", 0.6149, 0, 0.6265], ["O", "2a", 0.5813, 0, 0.8765], ["O", "2a", 0.6385, 0, 0.2539], ["O", "2a", 0.908, 0, 0.531], ["O", "2a", 0.9825, 0, 0.2862]], "relaxed_in": "r²SCAN", "starting_structure": "a calculated one from the Materials Project"}, "values": {"magnetic_order": "ferromagnetic", "kind_of_order_is_decided_in_this_method": false, "net_moment_μB_per_formula_unit": 6.0, "magnetisation_T": 0.5, "site_moments_μB": {"V1": 1.45, "V2": 0.91, "V3": 0.9, "V4": 1.33, "O3": -0.03, "O4": -0.06, "O7": -0.04, "O8": -0.04}, "spin_polarisation_at_fermi_level_percent": 100, "whole_band_gap_of_the_insulating_spin_eV": 3.34, "list_of_orders": [{"order": "parallel spins", "energy_meV_per_magnetic_atom": 0}, {"order": "spins opposed in none of the V1–V4 pairs at 2.76 Å, all of the V2–V3 pairs at 3.00 Å and none of the V1–V2 pairs at 3.43 Å", "energy_meV_per_magnetic_atom": 3.1}, {"order": "spins opposed in none of the V1–V4 pairs at 2.76 Å, all of the V2–V3 pairs at 3.00 Å and all of the V1–V2 pairs at 3.43 Å", "energy_meV_per_magnetic_atom": 28}, {"order": "spins opposed in all of the V1–V4 pairs at 2.76 Å", "energy_meV_per_magnetic_atom": 74}]}, "ground_state": {"method": "r²SCAN", "program": "dft", "energy_above_hull_meV_per_atom": 83}, "notes_on_the_results": {"notes": ["By their coarse meshes of k-points, the list's energies can be several meV off.", "The crystal's relaxation moved far from the starting structure.", "The magnetic order is undecided, since the lowest states are too close to rank with confidence. One of them has opposed spins and no net moment, and the values are for another.", "This is the lowest state found from 53 collinear starts. The list's distances and energies, per V, are from rougher runs with fewer k-points, on one structure close to the final one. With the two compared states relaxed and with the full k-points, the best other state lies 3.0 meV per V higher. The list leaves out further states, from +29 up.", "It is a half-metal, with its gap in the minority spin."]}}